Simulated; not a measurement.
{"material": "amorphous Al₀.₇Ta₀.₃O₁.₅₄N₀.₁₇ on 4H-SiC", "family": "amorphous insulators on GaN and silicon carbide", "design": {"channel": "4H-SiC", "host": "Al", "guest": "Ta", "share": 0.3, "nitrogen": 0.1}, "what": "one cell of amorphous Al₀.₇Ta₀.₃O₁.₅₄N₀.₁₇", "formula": "Al30Ta13N7O67", "method": "Quenched from the melt with the learned potential PET-MAD, which also gave the vibrations, and relaxed with its cell in r²SCAN (our DFT code). The gap with vibrations is from one snapshot, so its difference from the gap at rest is noisy. A gap is at Γ. It passes over one filled level for every 20 anions, and up to as many empty ones that are spread over fewer than ten atoms. The number of empty levels that are passed over is 2 in r²SCAN, 1 in HSE06, and in dielectric-dependent PBE0 1 at rest and 0 in the snapshot. So those four gaps may not all end on the same level. With no empty level passed over in each, and the same filled ones, the gaps would be 3.47, 4.55, 5.94 and 5.64 eV. Our DFT code is version 0.2.0, and VASP is version 6.6.1, in our patched build r10. PET-MAD gives forces in two ways, as the gradient of its energy and by a quicker direct prediction, which needn't agree with it. This cell was quenched with the gradient, and the glasses in the method's own check against measurements with the direct forces. The optical permittivity is from r²SCAN in VASP.", "check_against_measurements": {"summary": "Barriers for holes were compared with 18 photoemission values from three groups, mostly of simple oxides on GaN. A change of insulator within one group's values was 0.63 eV off, against 1.03 eV for predicting no change, but among the metal oxides alone it was hardly better than predicting no change. Barriers for electrons failed the same check (1.6 eV off, no better than no change), and oxynitrides, the interface's own dipole and the other properties are unchecked.", "properties": {"barrier for holes": {"bar": "missed, with an error in a change of 0.63 eV, where 0.5 was allowed and predicting no change gives 1.03", "least_change_taken_as_resolved": "0.65 eV"}}, "failed": {"barrier for electrons": "an error in a change of 1.63 eV, against a bar of 0.50 and 1.60 for predicting no change"}}, "known_limit": "Against 12 measured cases on GaN and SiC, ten of this method's conduction edges were within about 0.8 eV, as often high as low. MgO's was about 3 eV too low, and that of an oxide of Al and Ti 1.5 eV too high. So a change in the barrier for electrons between insulators was no better than predicting none.", "caveats": ["By our own rule, a cell is partly crystallised if its cations' strongest Bragg peak is over half a perfect crystal's. Glassy ones have 0.15 to 0.4 of it, and some lie between.", "The hybrid's gaps of these glasses can miss those of real films by about 2 eV either way. Silica's is 9.9 eV against a measured 8.9 (Afanas'ev and Stesmans, 2000), and MgO's barriers on GaN are 2.3 eV for holes and 0.1 for electrons, against a measured 1.2 and 2.8 (Supardan and colleagues, 2019)."], "quench_ps": 13.8, "partly_crystallised": false, "density_g_cm3": 4.5, "optical_permittivity_zz": 3.118, "gap_ev": {"r2scan": 3.86, "hse06": 4.862, "dielectric_dependent_pbe0": 6.265, "dielectric_dependent_pbe0_with_vibrations": 5.642}, "cations": {"Al": {"anions_around": 4.3, "median_bond_angstrom": 1.789}, "Ta": {"anions_around": 5.385, "median_bond_angstrom": 1.992}}, "largest_force_left_ev_angstrom": 0.031, "structure_from_learned_potential": {"lattice_angstrom": [[11.695, 0.0, 0.0], [0.0, 11.695, 0.0], [0.0, 0.0, 11.695]], "sites_fractional": [["O", 0.8705, 0.0409, 0.7856], ["Al", 0.2501, 0.0612, 0.6129], ["O", 0.4614, 0.5139, 0.8826], ["O", 0.2103, 0.4795, 0.0841], ["Al", 0.5773, 0.7865, 0.8592], ["O", 0.288, 0.6917, 0.9569], ["Al", 0.4926, 0.3734, 0.1236], ["O", 0.8799, 0.772, 0.9807], ["O", 0.8512, 0.7798, 0.4357], ["Al", 0.6245, 0.7927, 0.4952], ["O", 0.333, 0.1567, 0.6841], ["O", 0.3832, 0.3097, 0.4823], ["N", 0.3148, 0.5235, 0.3157], ["O", 0.8068, 0.0176, 0.3216], ["O", 0.7109, 0.3654, 0.3523], ["O", 0.8878, 0.2319, 0.3201], ["O", 0.1317, 0.9102, 0.1213], ["O", 0.1244, 0.8807, 0.363], ["Al", 0.9364, 0.0919, 0.3442], ["Al", 0.5981, 0.0066, 0.8857], ["O", 0.2803, 0.0886, 0.9534], ["O", 0.5632, 0.2899, 0.5898], ["O", 0.3515, 0.4068, 0.699], ["O", 0.467, 0.024, 0.8306], ["O", 0.8118, 0.565, 0.394], ["Al", 0.2347, 0.497, 0.6778], ["Ta", 0.6245, 0.4938, 0.9084], ["O", 0.6339, 0.1705, 0.3742], ["Al", 0.2296, 0.3351, 0.0395], ["Al", 0.0848, 0.3341, 0.8294], ["O", 0.2926, 0.6421, 0.6977], ["Al", 0.3754, 0.1359, 0.8378], ["O", 0.0598, 0.6729, 0.873], ["Al", 0.3613, 0.3846, 0.8599], ["Ta", 0.5294, 0.8481, 0.1427], ["O", 0.0064, 0.2018, 0.82], ["O", 0.4855, 0.3125, 0.2622], ["Al", 0.8012, 0.9175, 0.7428], ["O", 0.0515, 0.9279, 0.8637], ["Ta", 0.0748, 0.7912, 0.228], ["O", 0.71, 0.6855, 0.5815], ["O", 0.9628, 0.3789, 0.4753], ["O", 0.2505, 0.5103, 0.8519], ["Ta", 0.7722, 0.6736, 0.0345], ["O", 0.6571, 0.442, 0.7688], ["Ta", 0.4745, 0.5864, 0.3018], ["O", 0.1415, 0.6666, 0.3253], ["Al", 0.8424, 0.1901, 0.8171], ["N", 0.6259, 0.6916, 0.3715], ["Al", 0.4211, 0.2837, 0.6506], ["Al", 0.6897, 0.3465, 0.6549], ["O", 0.686, 0.1211, 0.9129], ["O", 0.6658, 0.927, 0.4444], ["O", 0.7033, 0.1934, 0.1492], ["N", 0.9201, 0.7867, 0.2339], ["Al", 0.8231, 0.9314, 0.4548], ["Al", 0.3632, 0.6318, 0.8387], ["O", 0.4527, 0.7463, 0.787], ["O", 0.0285, 0.8026, 0.5767], ["O", 0.2135, 0.0731, 0.467], ["O", 0.5665, 0.9693, 0.2315], ["O", 0.7932, 0.5128, 0.9715], ["Al", 0.6724, 0.5682, 0.4794], ["Ta", 0.1062, 0.9247, 0.5153], ["O", 0.074, 0.454, 0.2696], ["N", 0.6419, 0.6612, 0.9281], ["O", 0.5226, 0.5164, 0.1689], ["Ta", 0.365, 0.7781, 0.6211], ["O", 0.3438, 0.7026, 0.4803], ["O", 0.9517, 0.5865, 0.599], ["Al", 0.2037, 0.1378, 0.3338], ["Al", 0.7005, 0.233, 0.0102], ["Al", 0.9834, 0.7991, 0.8714], ["N", 0.1917, 0.4962, 0.52], ["O", 0.4507, 0.7348, 0.2236], ["O", 0.0637, 0.1228, 0.2789], ["O", 0.9179, 0.3537, 0.1378], ["O", 0.5703, 0.8821, 0.9838], ["O", 0.45, 0.2666, 0.8183], ["Al", 0.0258, 0.0502, 0.7853], ["Ta", 0.5402, 0.3267, 0.4127], ["Al", 0.6532, 0.0285, 0.3369], ["Ta", 0.1609, 0.5974, 0.9673], ["O", 0.2223, 0.3032, 0.8889], ["O", 0.6083, 0.3621, 0.0161], ["O", 0.6841, 0.765, 0.1498], ["Ta", 0.8778, 0.7249, 0.5975], ["O", 0.5095, 0.8257, 0.5803], ["N", 0.2611, 0.9008, 0.6028], ["O", 0.2874, 0.0896, 0.2175], ["O", 0.8237, 0.2856, 0.9378], ["O", 0.0989, 0.4153, 0.7016], ["O", 0.1032, 0.0468, 0.6558], ["O", 0.0298, 0.4333, 0.9324], ["Al", 0.0409, 0.4627, 0.5664], ["Al", 0.177, 0.5492, 0.2188], ["Al", 0.237, 0.6142, 0.4285], ["Ta", 0.2594, 0.0047, 0.0883], ["O", 0.1912, 0.2862, 0.3476], ["O", 0.8099, 0.8988, 0.5997], ["O", 0.3798, 0.3431, 0.0309], ["O", 0.7864, 0.2492, 0.6973], ["N", 0.5377, 0.4912, 0.429], ["O", 0.1145, 0.6628, 0.1183], ["O", 0.38, 0.9058, 0.0927], ["Al", 0.2688, 0.3932, 0.4179], ["Al", 0.741, 0.2388, 0.2809], ["O", 0.8099, 0.5901, 0.1715], ["O", 0.9608, 0.008, 0.4684], ["Al", 0.8992, 0.4023, 0.9987], ["Ta", 0.0335, 0.3048, 0.2383], ["Al", 0.8282, 0.4181, 0.436], ["Ta", 0.7857, 0.6951, 0.2944], ["O", 0.8789, 0.7823, 0.7576], ["O", 0.1313, 0.2597, 0.1187], ["O", 0.7364, 0.4473, 0.5547], ["O", 0.6663, 0.8966, 0.7997]]}, "structure_after_r2scan": {"lattice_angstrom": [[11.563, -0.162, -0.055], [-0.162, 11.82, 0.09], [-0.055, 0.09, 11.698]], "sites_fractional": [["O", 0.8694, 0.0412, 0.7811], ["Al", 0.2505, 0.0631, 0.6117], ["O", 0.4633, 0.514, 0.881], ["O", 0.2107, 0.4805, 0.0864], ["Al", 0.5798, 0.7858, 0.8604], ["O", 0.2919, 0.6868, 0.9585], ["Al", 0.4944, 0.3719, 0.1246], ["O", 0.883, 0.7767, 0.9815], ["O", 0.8468, 0.7786, 0.436], ["Al", 0.6235, 0.7884, 0.4972], ["O", 0.335, 0.1575, 0.6848], ["O", 0.3806, 0.3121, 0.4839], ["N", 0.3143, 0.5246, 0.318], ["O", 0.8038, 0.0158, 0.3213], ["O", 0.7116, 0.3597, 0.3541], ["O", 0.8881, 0.2271, 0.3188], ["O", 0.1334, 0.9073, 0.1179], ["O", 0.1292, 0.8776, 0.3606], ["Al", 0.9363, 0.0892, 0.3415], ["Al", 0.6051, 0.0054, 0.8852], ["O", 0.2824, 0.0908, 0.9513], ["O", 0.562, 0.2908, 0.592], ["O", 0.3495, 0.4067, 0.6996], ["O", 0.473, 0.0294, 0.8329], ["O", 0.8077, 0.5652, 0.3937], ["Al", 0.2338, 0.4964, 0.6785], ["Ta", 0.6274, 0.4937, 0.9089], ["O", 0.6303, 0.1655, 0.3755], ["Al", 0.2278, 0.339, 0.0401], ["Al", 0.0814, 0.3352, 0.831], ["O", 0.2926, 0.641, 0.6968], ["Al", 0.3797, 0.1366, 0.8373], ["O", 0.0618, 0.6783, 0.8746], ["Al", 0.3609, 0.3845, 0.8606], ["Ta", 0.5291, 0.8469, 0.1403], ["O", 0.0044, 0.2018, 0.8224], ["O", 0.4832, 0.3103, 0.2632], ["Al", 0.8037, 0.9154, 0.7405], ["O", 0.0533, 0.9329, 0.8614], ["Ta", 0.0781, 0.7884, 0.2257], ["O", 0.7078, 0.6815, 0.5837], ["O", 0.9581, 0.3797, 0.4777], ["O", 0.2501, 0.5105, 0.8515], ["Ta", 0.7743, 0.6761, 0.0363], ["O", 0.66, 0.4437, 0.7701], ["Ta", 0.4766, 0.5836, 0.2971], ["O", 0.1418, 0.6643, 0.3229], ["Al", 0.8375, 0.1861, 0.8218], ["N", 0.6215, 0.6905, 0.3728], ["Al", 0.4194, 0.2869, 0.6523], ["Al", 0.6902, 0.3476, 0.659], ["O", 0.6963, 0.1206, 0.9143], ["O", 0.6635, 0.9233, 0.4464], ["O", 0.6989, 0.1948, 0.15], ["N", 0.9215, 0.7844, 0.2334], ["Al", 0.8227, 0.9283, 0.4535], ["Al", 0.3639, 0.6298, 0.8395], ["O", 0.4519, 0.7476, 0.7903], ["O", 0.0304, 0.8015, 0.5745], ["O", 0.2179, 0.0737, 0.4637], ["O", 0.567, 0.964, 0.2318], ["O", 0.7959, 0.5173, 0.9725], ["Al", 0.6709, 0.5678, 0.4805], ["Ta", 0.1101, 0.9236, 0.5107], ["O", 0.0731, 0.452, 0.2721], ["N", 0.6436, 0.6612, 0.9284], ["O", 0.5239, 0.5142, 0.1658], ["Ta", 0.363, 0.7802, 0.6237], ["O", 0.3356, 0.7113, 0.4825], ["O", 0.951, 0.5872, 0.5992], ["Al", 0.2056, 0.1398, 0.3302], ["Al", 0.7019, 0.2346, 0.0107], ["Al", 0.9869, 0.8025, 0.8722], ["N", 0.1908, 0.4953, 0.5203], ["O", 0.4489, 0.7289, 0.2159], ["O", 0.0638, 0.1224, 0.2756], ["O", 0.9152, 0.3575, 0.1382], ["O", 0.574, 0.8811, 0.9829], ["O", 0.4508, 0.2703, 0.8203], ["Al", 0.0258, 0.0546, 0.7821], ["Ta", 0.5392, 0.3242, 0.414], ["Al", 0.6495, 0.0253, 0.3399], ["Ta", 0.1595, 0.5951, 0.9663], ["O", 0.2194, 0.3065, 0.8909], ["O", 0.6095, 0.3613, 0.0166], ["O", 0.6851, 0.7646, 0.1503], ["Ta", 0.8787, 0.7239, 0.5991], ["O", 0.5116, 0.8222, 0.5846], ["N", 0.2625, 0.9049, 0.6047], ["O", 0.2886, 0.0915, 0.2148], ["O", 0.824, 0.2904, 0.9365], ["O", 0.0949, 0.4163, 0.7029], ["O", 0.103, 0.0485, 0.6526], ["O", 0.0311, 0.4367, 0.9318], ["Al", 0.0378, 0.464, 0.5676], ["Al", 0.175, 0.5498, 0.2181], ["Al", 0.2373, 0.6139, 0.428], ["Ta", 0.2606, 0.0068, 0.0864], ["O", 0.1916, 0.2862, 0.345], ["O", 0.8123, 0.8949, 0.5984], ["O", 0.3791, 0.3453, 0.0319], ["O", 0.7835, 0.2495, 0.702], ["N", 0.5401, 0.4869, 0.4234], ["O", 0.1118, 0.6595, 0.1164], ["O", 0.3817, 0.9103, 0.0929], ["Al", 0.2656, 0.3948, 0.4187], ["Al", 0.7389, 0.2357, 0.283], ["O", 0.8071, 0.591, 0.1736], ["O", 0.9642, 0.0036, 0.4634], ["Al", 0.8986, 0.4066, 0.9986], ["Ta", 0.0316, 0.3044, 0.2373], ["Al", 0.825, 0.4213, 0.4377], ["Ta", 0.7835, 0.6953, 0.2939], ["O", 0.8805, 0.7821, 0.7578], ["O", 0.1263, 0.2622, 0.1165], ["O", 0.7345, 0.4478, 0.5559], ["O", 0.6677, 0.8972, 0.7988]]}, "run_times": ["r²SCAN and HSE06 on the channel's crystal in our DFT code (8 atoms): 8 s on 16 vCPUs (Intel Xeon).", "melt and quench of the insulator on the channel with PET-MAD, 10 runs (288 atoms): 1,236 to 1,869 s each on 16 vCPUs (AMD EPYC).", "r²SCAN relaxation of the stack in our DFT code, 10 runs (384 atoms): 249 to 500 s each on 16 vCPUs (AMD EPYC, Intel Xeon).", "melt, quench and vibrations of the glass with PET-MAD, on its energy's gradient, 6 runs (117 atoms): 4,032 to 4,172 s each on 4 vCPUs (AMD EPYC).", "r²SCAN relaxation of the glass in our DFT code, 6 runs (117 atoms): 102 to 242 s each on 16 vCPUs (AMD EPYC, Intel Xeon).", "levels of the glass in our DFT code, once with HSE06 and twice with dielectric-dependent PBE0, 6 runs (117 atoms): 168 to 383 s each on 16 vCPUs (AMD EPYC, Intel Xeon)."]}